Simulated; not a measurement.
{"series": "Al0.67Sc0.33N with 1 X on cation sites and 1 Si on cation sites, in a cell of 48 formula units, stress-free", "what_changes": "the element X", "about": "These values are gathered from the members' own records, and the series may have further members that aren't given here. A pair of members is compared in the methods that have both. The methods disagree on it if two put it in opposite orders, each by more than any stated margin, and it's otherwise too close to tell if one is within that margin. Signs are counted likewise. A percentage is null where the mean size is within the margin. Agreement between methods doesn't show that they're right.", "quantities": [{"quantity": "the rock salt phase's energy over the wurtzite phase's, in meV per formula unit", "methods_and_checks": ["DFT, from structures that the learned potential PET-MAD proposed. Each semilocal functional has its own relaxations, and any other method is a single point on those of r²SCAN+rVV10. Rock salt's cations are always quasi-random. The nearest checks against measurements follow, for r²SCAN+rVV10. The dopant's share past which rock salt is lower than wurtzite, against where it first appears in films: 33% off on 4 values (mark 25%). This missed our marks. It's 49% against 35 to 40% in AlScN, 37% against 58% in ZnMgO, and 19% against 30% in AlCrN."], "members": [{"member": "Mg", "r²SCAN+rVV10": 107.5, "r²SCAN": 152.9, "PBEsol": 32.7, "LDA": 9.1, "HSE06": 115.6}, {"member": "Ca", "r²SCAN+rVV10": 126.7, "r²SCAN": 172.1, "PBEsol": 51.2, "LDA": 28.2, "HSE06": 135.9}, {"member": "Zn", "r²SCAN+rVV10": 123.5, "r²SCAN": 169.1, "PBEsol": 48.5, "LDA": 25.9, "HSE06": 131.6}], "agreement": {"margin": 2.0, "all methods": {"on_each_member's_sign": {"agree": 3, "disagree": 0}, "on_each_pair's_order": {"agree": 3, "disagree": 0}}, "r²SCAN against r²SCAN+rVV10": {"on_each_member's_sign": {"agree": 3, "disagree": 0}, "on_each_pair's_order": {"agree": 3, "disagree": 0}, "mean_difference": 45.5, "mean_absolute_difference_as_percent_of_the_mean_size": 38.1, "mean_absolute_difference_in_changes_between_members_as_percent_of_their_mean_size": 1.0}, "PBEsol against r²SCAN+rVV10": {"on_each_member's_sign": {"agree": 3, "disagree": 0}, "on_each_pair's_order": {"agree": 3, "disagree": 0}, "mean_difference": -75.1, "mean_absolute_difference_as_percent_of_the_mean_size": 63.0, "mean_absolute_difference_in_changes_between_members_as_percent_of_their_mean_size": 3.6}, "LDA against r²SCAN+rVV10": {"on_each_member's_sign": {"agree": 3, "disagree": 0}, "on_each_pair's_order": {"agree": 3, "disagree": 0}, "mean_difference": -98.2, "mean_absolute_difference_as_percent_of_the_mean_size": 82.3, "mean_absolute_difference_in_changes_between_members_as_percent_of_their_mean_size": 4.7}, "HSE06 against r²SCAN+rVV10": {"on_each_member's_sign": {"agree": 3, "disagree": 0}, "on_each_pair's_order": {"agree": 3, "disagree": 0}, "mean_difference": 8.47, "mean_absolute_difference_as_percent_of_the_mean_size": 7.1, "mean_absolute_difference_in_changes_between_members_as_percent_of_their_mean_size": 5.7}}}, {"quantity": "the wurtzite phase's gap, in eV", "methods_and_checks": ["DFT, from structures that the learned potential PET-MAD proposed. Each semilocal functional has its own relaxations, and any other method is a single point on those of r²SCAN+rVV10. The gap counts a defect's level. The nearest checks against measurements follow. The HSE06 gap, against AlScN, AlBN, AlYN and ZnMgO films: 12% off on 13 values (mark 10%); the changes are 39% off; 7 of 8 go the right way. This missed our marks."], "members": [{"member": "Mg", "r²SCAN+rVV10": 3.77, "r²SCAN": 3.81, "PBEsol": 3.29, "LDA": 3.25, "HSE06": 4.64}, {"member": "Ca", "r²SCAN+rVV10": 3.78, "r²SCAN": 3.8, "PBEsol": 3.33, "LDA": 3.3, "HSE06": 4.68}, {"member": "Zn", "r²SCAN+rVV10": 3.53, "r²SCAN": 3.56, "PBEsol": 3.08, "LDA": 3.04, "HSE06": 4.42}], "agreement": {"margin": 0.03, "all methods": {"on_each_member's_sign": {"agree": 3, "disagree": 0}, "on_each_pair's_order": {"agree": 2, "disagree": 0, "too_close_to_tell": 1}}, "r²SCAN against r²SCAN+rVV10": {"on_each_member's_sign": {"agree": 3, "disagree": 0}, "on_each_pair's_order": {"agree": 2, "disagree": 0, "too_close_to_tell": 1}, "mean_difference": 0.03, "mean_absolute_difference_as_percent_of_the_mean_size": 0.8, "mean_absolute_difference_in_changes_between_members_as_percent_of_their_mean_size": 8.0}, "PBEsol against r²SCAN+rVV10": {"on_each_member's_sign": {"agree": 3, "disagree": 0}, "on_each_pair's_order": {"agree": 2, "disagree": 0, "too_close_to_tell": 1}, "mean_difference": -0.46, "mean_absolute_difference_as_percent_of_the_mean_size": 12.5, "mean_absolute_difference_in_changes_between_members_as_percent_of_their_mean_size": 12.0}, "LDA against r²SCAN+rVV10": {"on_each_member's_sign": {"agree": 3, "disagree": 0}, "on_each_pair's_order": {"agree": 2, "disagree": 0, "too_close_to_tell": 1}, "mean_difference": -0.497, "mean_absolute_difference_as_percent_of_the_mean_size": 13.4, "mean_absolute_difference_in_changes_between_members_as_percent_of_their_mean_size": 16.0}, "HSE06 against r²SCAN+rVV10": {"on_each_member's_sign": {"agree": 3, "disagree": 0}, "on_each_pair's_order": {"agree": 2, "disagree": 0, "too_close_to_tell": 1}, "mean_difference": 0.887, "mean_absolute_difference_as_percent_of_the_mean_size": 24.0, "mean_absolute_difference_in_changes_between_members_as_percent_of_their_mean_size": 12.0}}}, {"quantity": "the barrier to uniform reversal by the layered hexagonal structure, in meV per formula unit", "methods_and_checks": ["DFT, from structures that the learned potential PET-MAD proposed. Each semilocal functional has its own relaxations, and any other method is a single point on those of r²SCAN+rVV10. A barrier is its top over the starting state, so it leaves out the larger climb from any lower structure on the way. Barriers have no measured values. The nearest checks against measurements follow, for r²SCAN+rVV10. The steepest slope of a uniform reversal's energy against its polarisation, in stress-free cells, against alloy films' coercive fields: 4.0 times as large on 9 values (mark 50%). This missed our marks. In clamped AlScN it's 6 times. Films switch by nuclei and moving walls. That slope's relative changes, against those of coercive fields: the changes are 39% off; 12 of 14 go the right way. This met our marks."], "members": [{"member": "Mg", "r²SCAN+rVV10": 83.8, "r²SCAN": 93.0, "PBEsol": 55.5, "LDA": 48.7, "HSE06": 82.6}, {"member": "Ca", "r²SCAN+rVV10": 92.3, "r²SCAN": 101.5, "PBEsol": 63.9, "LDA": 57.5, "HSE06": 91.5}, {"member": "Zn", "r²SCAN+rVV10": 87.0, "r²SCAN": 96.4, "PBEsol": 58.0, "LDA": 51.1, "HSE06": 85.8}], "agreement": {"margin": 2.0, "all methods": {"on_each_member's_sign": {"agree": 3, "disagree": 0}, "on_each_pair's_order": {"agree": 3, "disagree": 0}}, "r²SCAN against r²SCAN+rVV10": {"on_each_member's_sign": {"agree": 3, "disagree": 0}, "on_each_pair's_order": {"agree": 3, "disagree": 0}, "mean_difference": 9.27, "mean_absolute_difference_as_percent_of_the_mean_size": 10.6, "mean_absolute_difference_in_changes_between_members_as_percent_of_their_mean_size": 2.4}, "PBEsol against r²SCAN+rVV10": {"on_each_member's_sign": {"agree": 3, "disagree": 0}, "on_each_pair's_order": {"agree": 3, "disagree": 0}, "mean_difference": -28.6, "mean_absolute_difference_as_percent_of_the_mean_size": 32.6, "mean_absolute_difference_in_changes_between_members_as_percent_of_their_mean_size": 8.2}, "LDA against r²SCAN+rVV10": {"on_each_member's_sign": {"agree": 3, "disagree": 0}, "on_each_pair's_order": {"agree": 3, "disagree": 0}, "mean_difference": -35.3, "mean_absolute_difference_as_percent_of_the_mean_size": 40.2, "mean_absolute_difference_in_changes_between_members_as_percent_of_their_mean_size": 12.9}, "HSE06 against r²SCAN+rVV10": {"on_each_member's_sign": {"agree": 3, "disagree": 0}, "on_each_pair's_order": {"agree": 3, "disagree": 0}, "mean_difference": -1.07, "mean_absolute_difference_as_percent_of_the_mean_size": 1.2, "mean_absolute_difference_in_changes_between_members_as_percent_of_their_mean_size": 4.7}}}, {"quantity": "the barrier on the lowest free path found, in meV per formula unit", "methods_and_checks": ["DFT, from structures that the learned potential PET-MAD proposed. Each semilocal functional has its own relaxations, and any other method is a single point on those of r²SCAN+rVV10. A barrier is its top over the starting state, so it leaves out the larger climb from any lower structure on the way. On a free path the rows of atoms needn't reverse in step, so its barrier depends on the cell's size. The main method is r²SCAN+rVV10. The other methods have only the saddle that is highest in the main one. Barriers have no measured values. The nearest checks against measurements follow, for r²SCAN+rVV10. The steepest slope of a uniform reversal's energy against its polarisation, in stress-free cells, against alloy films' coercive fields: 4.0 times as large on 9 values (mark 50%). This missed our marks. In clamped AlScN it's 6 times. Films switch by nuclei and moving walls. That slope's relative changes, against those of coercive fields: the changes are 39% off; 12 of 14 go the right way. This met our marks."], "members": [{"member": "Mg", "note": "Its own record lists a doubt. In LDA no saddle was found near the free path's top, so it has no value there.", "r²SCAN+rVV10": 60.6, "r²SCAN": 59.8, "PBEsol": 56.3, "HSE06": 58.9}, {"member": "Ca", "r²SCAN+rVV10": 69.8, "r²SCAN": 67.2, "PBEsol": 57.6, "LDA": 58.8, "HSE06": 67.6}, {"member": "Zn", "r²SCAN+rVV10": 61.6, "r²SCAN": 59.7, "PBEsol": 59.2, "HSE06": 59.9}]}, {"quantity": "the polarisation that reverses by the layered hexagonal structure, in μC/cm²", "methods_and_checks": ["DFT, from structures that the learned potential PET-MAD proposed. Each semilocal functional has its own relaxations, and any other method is a single point on those of r²SCAN+rVV10. The nearest checks against measurements follow, for r²SCAN+rVV10. The polarisation, against the remanent one of AlScN, AlBN, AlYN, AlGdN, GaScN and ZnMgO films: 7% off on 15 values (mark 10%); the changes are 37% off; 6 of 6 go the right way. This met our marks."], "members": [{"member": "Mg", "r²SCAN+rVV10": 111.0, "r²SCAN": 111.8, "PBEsol": 109.1, "LDA": 109.3}, {"member": "Ca", "r²SCAN+rVV10": 110.4, "r²SCAN": 111.1, "PBEsol": 108.6, "LDA": 108.9}, {"member": "Zn", "r²SCAN+rVV10": 111.4, "r²SCAN": 112.2, "PBEsol": 109.5, "LDA": 109.8}], "agreement": {"margin": 0.3, "all methods": {"on_each_member's_sign": {"agree": 3, "disagree": 0}, "on_each_pair's_order": {"agree": 3, "disagree": 0}}, "r²SCAN against r²SCAN+rVV10": {"on_each_member's_sign": {"agree": 3, "disagree": 0}, "on_each_pair's_order": {"agree": 3, "disagree": 0}, "mean_difference": 0.767, "mean_absolute_difference_as_percent_of_the_mean_size": 0.7, "mean_absolute_difference_in_changes_between_members_as_percent_of_their_mean_size": 10.0}, "PBEsol against r²SCAN+rVV10": {"on_each_member's_sign": {"agree": 3, "disagree": 0}, "on_each_pair's_order": {"agree": 3, "disagree": 0}, "mean_difference": -1.87, "mean_absolute_difference_as_percent_of_the_mean_size": 1.7, "mean_absolute_difference_in_changes_between_members_as_percent_of_their_mean_size": 10.0}, "LDA against r²SCAN+rVV10": {"on_each_member's_sign": {"agree": 3, "disagree": 0}, "on_each_pair's_order": {"agree": 3, "disagree": 0}, "mean_difference": -1.6, "mean_absolute_difference_as_percent_of_the_mean_size": 1.4, "mean_absolute_difference_in_changes_between_members_as_percent_of_their_mean_size": 20.0}}}]}